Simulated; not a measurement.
{"formula": "Ca2AgSn", "space_group": "Fm-3m", "property": "optical response and colour of a metal", "method": {"name": "r²SCAN", "program": "dft", "known_error": "In our tests on 21 metals, its reflectance near 633 nm missed the measured one by 4 percentage points in the median, but by 19 to 28 in copper, TiN and AuAl₂, and in an earlier test by 38 in VN."}, "notes": ["The spectrum is that of independent particles, without local fields or spin–orbit coupling. The free electrons' damping isn't calculated, but taken as 0.1 eV. The transitions between bands are smeared by 0.1 eV, and their lifetimes, which would smooth peaks and dips, are left out.", "A reflectance is a flat surface's at normal incidence, and the colour is that of its mirror reflection in daylight. They and ε are means over polarisations. The film is free-standing and has that mean ε, and the sunlight is AM1.5G. The sphere is far smaller than the wavelength, and a value for a range is a mean over photon energy. The dip is the lowest clear local minimum from 390 to 750 nm, and its place is only rough.", "r²SCAN puts the filled d bands of Ag too high, so any transitions from them begin too low, in a true metal by some tenths of an eV.", "The lowest plasmon is taken as the first energy at which ε₁ rises through zero with an ε₂ under 2, or under 5 if that zero is sharp. The strongest peak of energy loss can lie far higher. Over 8 eV ε₁ often grazes zero, so the plasmon can be many eV wide, and another zero could have counted. Its energy hasn't been tested against measurement."], "structure": {"cell": {"a": 7.512}, "sites": [["Ca", "8c", 0.25, 0.25, 0.25], ["Ag", "4a", 0, 0, 0], ["Sn", "4b", 0.5, 0.5, 0.5]], "relaxed_in": "r²SCAN", "starting_structure": "a calculated one from the Materials Project"}, "values": {"unscreened_plasma_energy_of_free_electrons_eV": 4.08, "lowest_plasmon_eV": 11.11, "interband_onset_eV": 0.47, "reflectance_percent": {"450 nm": 53, "550 nm": 47, "633 nm": 50, "650 nm": 51}, "permittivity_at_633_nm": {"ε1": -0.72, "ε2": 15}, "dip_in_reflectance": {"wavelength_nm": 550, "reflectance_percent": 47}, "interband_ε2": {"0.5 eV": 1.9, "0.75 eV": 19, "1 eV": 26, "1.25 eV": 15, "1.5 eV": 20, "2 eV": 15, "3 eV": 10, "5 eV": 4.5}, "plasmonic_quality_−ε1/ε2_at_633_nm": 0.05, "colour_CIELAB": {"L*": 75, "a*": 3, "b*": -4, "C*": 5}, "sunlight_absorbed_by_an_opaque_piece_percent": 47, "daylight_through_a_10_nm_film_percent": 31, "absorption_of_a_small_sphere_in_water_um2_per_um3": {"400 to 700 nm": 20, "700 to 1350 nm": 7.0}, "mean_interband_ε2_from_800_to_2500_nm": 18}, "ground_state": {"method": "r²SCAN", "program": "dft", "energy_above_hull_meV_per_atom": 25, "magnetic_order": "none"}, "notes_on_the_results": {"notes": ["The mean ε₁ first rises through zero at 0.67 eV, but with an ε₂ of 17 that is too damped to count as a plasmon. The lowest zero that is sharp, or has little loss, is the plasmon at 11.11 eV.", "Up to 8 eV, the mean ε₂ of the transitions between bands has local peaks of 35 at 0.9 eV, 21 at 1.6 eV and 5.6 at 5.3 eV. It first reaches 1 at 0.47 eV. A clear window, in which it stays under 1 just above the plasmon, is looked for only where the plasmon lies under 5 eV.", "Between 0.5 and 5 eV, a small sphere of it in water absorbs with its most prominent peak at 4.08 eV, where its cross-section for each volume is 99 μm² per μm³ and ε is −2.4 + 4.1i. The sphere's plasmon needs ε₁ near −3.5 and a small ε₂."]}, "run_times": {"this_property": ["r²SCAN single point with independent-particle optics (4 atoms, 8×8×8 k-mesh, 40 empty bands, k·p interpolation between the k-points): 79 s on 4 vCPUs (AMD EPYC)."]}}